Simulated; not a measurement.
{"film": "amorphous Y₂Si₂O₇", "guest": "Co", "charge": "0", "method": "Plane-wave PAW DFT in our DFT code, at Γ, in fixed periodic cells with one added atom of the guest. Many starts were proposed by a learned potential, and r²SCAN found every structure here, with a cutoff of 330 eV, coarse grids and a held total spin. Energies are single points at those structures, with a free spin and the program's search for lower electronic states, in r²SCAN, r²SCAN+rVV10 and PBEsol at 570 eV, and in HSE06 and DD-PBE0 at 510 eV. (The cutoffs are smooth, and the program's warnings quote their upper ends, 10% higher.) Another method may prefer another site, spin or path than r²SCAN's. DD-PBE0 is PBE0 with 1/ε∞ of exact exchange, here 0.32. A full shell with a wide gap was tested for a magnetic state only in r²SCAN. There is no spin–orbit coupling, and no thermal or zero-point term. A cell's highest filled and lowest empty Kohn–Sham levels are given where they lie at the guest, shifted for its images, which can put them outside the gap.", "cells": "The film is modelled by 5 periodic cells, with no surface, which were chosen from 8 for a low energy and a wide gap. They were quenched from the melt, with springs to keep hot anions from pairing: 5 by the learned potential NEP89, under 1 GPa, at a median of about 9 K/ps. The learned potential PET-MAD-S 1.6 then annealed each briefly and kept whichever of 210 or more local disturbances lowered it, and r²SCAN+rVV10 relaxed it to zero stress. This record uses 2 of them.", "check_against_measurements": "This film and charge haven't been checked. In the method's main check, which it missed, singly charged ions' barriers in SiO₂ and As₂Se₃ were about a quarter too low. Six looser comparisons were from 56% too low to 31% too high, and four disputed or doubtful measurements were missed by factors of 2 to 9.", "known_errors": "Cells' barriers scatter by a median 21% of their mean. A missed chain leaves a barrier too high, and a missed site too low. Searched twice as hard from another seed, 11 barriers under 2.8 eV moved by a mean of 7% (37% at worst). Higher ones are usually too high: 11 moved by a mean of 12% (39% at worst), mostly downwards. The RPA, at r²SCAN's structures, differed from 113 full shells' barriers by a mean of 4%, and VASP's r²SCAN from 14 barriers by 1%. In cells four times as large, 9 barriers at charge +1 moved by a mean of 1.4%, and 3 other saddles weren't found again. Real films have rarer and deeper traps, and other defects, than a few small cells do.", "film_alone": {"atoms_in_a_cell": {"O": 70, "Si": 20, "Y": 20}, "density_g_per_cm3": 4.04, "r²SCAN_permittivity_at_Γ_as_a_median_of_three_cells": {"static": 10.99, "optical": 3.09}, "gap_at_Γ_eV": {"r²SCAN": 4.9, "r²SCAN+rVV10": 4.79, "PBEsol": 4.26, "HSE06": 6.02, "DD-PBE0": 7.46}}, "definitions": "A cell's barrier is the highest top on the lowest chain of hops found that takes the guest from its lowest site to a site at least 10 Å away, and counts from the lowest site. The search, in r²SCAN, pulled the guest from the low sites in many directions, ran elastic bands between some of them, converged the saddles that mattered, and relaxed to both sides of each. The other methods were run only at the first site and r²SCAN's one or two highest tops, so they can miss their own highest. It's that atom's own barrier, with no field and no other defect. The charge is the whole cell's, and the barrier has no correction for its images. The film's strain energy is that of its atoms as they stand, with the guest taken away, over the untouched film. Its lasting change compares the last site with the first, each emptied and relaxed. Two of the film's atoms count as bonded up to 0.33 Å over their covalent radii's sum, unless both are Si, Ge, B or P and they share two or more N, O or C neighbours. A bond is listed as broken or made only if their distance also changes by over 0.5 Å, and a metal's contacts with metals, Si or Ge aren't listed.", "this_charge's_mean_energy_over_the_stablest_at_mid-gap_eV": {"HSE06": 3.18}, "methods_spread_percent_of_r²SCAN's": 7, "methods_agree_on_the_cells'_order": true, "rates": {"about": "log₁₀ of the rate a second of such a move, from each method's mean barrier, with an assumed prefactor of 10¹³ a second, no field, and the film and the charge unchanged. An error of 0.2 eV is 1.5 powers of ten at 400 °C.", "100 °C": {"r²SCAN": -13.9, "r²SCAN+rVV10": -13.7, "PBEsol": -12.0, "HSE06": -12.9, "DD-PBE0": -12.9, "r²SCAN's_slowest_and_fastest_cells": [-18.1, -9.7]}, "400 °C": {"r²SCAN": -1.9, "r²SCAN+rVV10": -1.8, "PBEsol": -0.9, "HSE06": -1.4, "DD-PBE0": -1.4, "r²SCAN's_slowest_and_fastest_cells": [-4.2, 0.4]}}, "by_cell": {"cell 2": {"search": "1235 pulls and 31 bands met 383 sites and 111 converged saddles, in 39,571 force calls, of which the last 1,330 gained little or nothing. It had gone on from a lower site that was found after it first ended.", "r²SCAN": {"lowest_site": {"film's_bonds_changed": {"broken": {"Y–O": 17, "Si–O": 3}, "made": {"Y–O": 20, "Si–O": 2}}, "neighbours_Å": "O 2.06, O 2.06, O 2.10, Si 2.18, O 2.25", "guest's_Bader_charge_e": 0.56, "cell's_moment_μB": 1.0, "guest's_Hirshfeld_moment_μB": 1.14, "highest_filled_level": {"over_the_film's_valence_edge_eV": 2.0, "share_on_the_guest": 0.87}, "lowest_empty_level": {"over_the_film's_valence_edge_eV": 3.79, "share_on_the_guest": 0.48}, "film's_strain_energy_eV": 4.08, "atoms_within_3.6_Å_of_the_guest_xyz": "O -0.23 1.71 -1.14; O 1.96 0.51 0.39; O 0.20 -1.54 1.42; Si -2.03 -0.73 -0.28; O 0.34 -0.85 -2.05; Y 1.30 2.60 0.15; Y 2.61 -0.58 -1.40; O -2.07 -2.19 0.59; O -0.54 2.85 1.34; Si 1.75 -2.15 1.59; Si -1.26 -2.19 1.98; O -2.51 -0.96 -1.83; O -3.33 0.12 0.33; O 2.61 -2.17 0.23; Y 0.07 0.96 -3.38"}, "highest_top": {"distance_from_the_lowest_site_Å": 1.8, "film's_bonds_changed_since_then": {"broken": {"Y–O": 3}, "made": {"Y–O": 2, "Si–O": 1}}, "neighbours_Å": "O 1.99, O 2.01, O 2.22", "guest's_Bader_charge_e": 0.4, "cell's_moment_μB": 1.0, "guest's_Hirshfeld_moment_μB": 1.57, "highest_filled_level": {"over_the_film's_valence_edge_eV": 3.36, "share_on_the_guest": 0.52}, "film's_strain_energy_eV": 0.73}, "hops": [{"top_eV": 1.68, "neighbours_at_the_top_Å": "O 1.99, O 2.01, O 2.22", "next_site_eV": 0.97, "guest_moves_Å": 2.6, "film's_largest_move_Å": 1.1, "lesser_sites_passed": 3}, {"top_eV": 1.4, "neighbours_at_the_top_Å": "O 1.98, O 2.13, Si 2.17, O 2.47", "next_site_eV": 1.22, "neighbours_there_Å": "O 1.84, O 1.92, Si 2.15", "guest_moves_Å": 2.1, "film's_largest_move_Å": 1.0, "lesser_sites_passed": 2}, {"top_eV": 1.4, "neighbours_at_the_top_Å": "O 1.88, O 1.94", "next_site_eV": 0.76, "neighbours_there_Å": "O 1.96, O 2.05, O 2.11, Y 2.62", "guest_moves_Å": 1.9, "film's_largest_move_Å": 0.9, "lesser_sites_passed": 2}, {"top_eV": 1.62, "top_is": "the highest point of a pull or a band, as no saddle converged", "neighbours_at_the_top_Å": "O 1.96, O 2.12, O 2.45, Y 2.69, Y 3.28", "next_site_eV": 0.93, "neighbours_there_Å": "O 1.95, O 1.98, O 2.29, Y 3.15", "guest_moves_Å": 1.9, "film's_largest_move_Å": 0.4}, {"top_eV": 1.54, "next_site_eV": 0.86, "neighbours_there_Å": "O 2.04, O 2.09, O 2.11, Si 2.40, O 2.50, Y 2.73", "guest_moves_Å": 3.4, "film's_largest_move_Å": 0.8, "lesser_sites_passed": 2}, {"top_eV": 1.47, "neighbours_at_the_top_Å": "O 1.88, O 1.94, O 2.21, Y 3.37", "next_site_eV": 1.25, "neighbours_there_Å": "O 2.06, O 2.16, O 2.37, O 2.41, Y 3.15", "guest_moves_Å": 2.8, "film's_largest_move_Å": 1.1, "lesser_sites_passed": 2}], "film's_bonds_changed_at_the_end": {"broken": {"Y–O": 9}, "made": {"Y–O": 3, "Si–O": 1}}, "lasting_change_in_the_film_eV": -0.63}}}, "doubts": ["Some of these results are doubtful; see the notes after them."], "notes_on_the_results": {"doubts": ["At the highest top in cell 2, the program questions the state or energy in PBEsol (changed_orbitals).", "The search in cell 2 was still finding lower chains or sites near its end."]}, "run_times": ["further relaxations at one charge, in r²SCAN at the searches' cutoff, in our DFT code, 2 runs (111 atoms): 166 to 189 s each on one H100.", "a stretch of the search for hops, in r²SCAN at the searches' cutoff, in our DFT code, 6 runs (111 atoms): 517 to 4,233 s each on one H100.", "bands that could complete a lower chain, in r²SCAN at the searches' cutoff, in our DFT code, 4 runs (111 atoms): 148 to 260 s each on one H100.", "single points in r²SCAN, with the search for lower states, in our DFT code, 8 runs (110 to 111 atoms): 191 to 1,463 s each on 8 vCPUs (AMD EPYC 9755).", "single points in r²SCAN, then r²SCAN+rVV10, then PBEsol, with the search for lower states, in our DFT code, 5 runs (111 atoms): 243 to 711 s each on 8 vCPUs (AMD EPYC 9755).", "single points in HSE06, then DD-PBE0, with the search for lower states, in our DFT code, 5 runs (111 atoms): 34 to 41 s each on one H100.", "relaxations of the film with the guest taken out, in r²SCAN at the searches' cutoff, in our DFT code, 3 runs (110 atoms): 193 to 397 s each on 4 vCPUs (AMD EPYC 9755)."]}